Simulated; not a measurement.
{"material": "amorphous Ti₅₄Ba₂₄Nb₂₂ oxide", "family": "optical oxide films and glasses", "design": {"base": "Ti", "second": "Nb", "second_percent": 22, "third": "Ba", "third_percent": 24, "fourth": null, "fourth_percent": 0}, "nominal_atomic_percent": {"Ba": 8.36, "Nb": 7.67, "O": 65.16, "Ti": 18.82}, "method": "One cell of this glass, which learned potentials quenched from the melt and DFT then relaxed. One cell's values scatter about the glass's. Springs kept the hot anions from pairing. So fast a quench leaves more disorder than a real glass has, and the composition may really crystallise or unmix. VASP then calculated the cells in r²SCAN+rVV10 at one k-point, without spin. A cell counts as relaxed if no force is over 0.15 eV/Å. A learned potential proposes how the ions follow a strain or a field, and directions in which it slides are pinned. That can leave one cell's modulus a fifth too high. The moduli are Voigt's averages, an upper bound. Neighbours are counted within 1.32 times the cation's usual distance to its three nearest anions, and their means are over the cations. The mean bond length averages each kind of bond's median. The formation energy is from the elements' crystals and molecules, whose runs had their own cutoff and k-meshes, with no correction. The electrons' responses are plain r²SCAN's. The spectrum is of independent electrons on a finer mesh, with the empty bands raised by HSE06's shift. Tauc's line is fitted where α is 30,000 to 200,000 per cm, and no gap is given where it ends well below the cells' lowest transitions. The index is at 633 nm, from ε∞ in a finite field, with that spectrum's dispersion.", "check_against_measurements": {"summary": "Against measurements on dense films and bulk glasses of oxides and oxynitrides, this method's mean error, and its root-mean-square error in a change, were: density 1% low and 5% (45 cases); Young's modulus 18% low and 21% (29 cases); index 1% high and 3% (34 cases); dielectric constant κ 3% low and 37% (76 cases); Tauc gap 13% low and 23% (31 cases, and 1 with no value). Over amorphous materials of all sorts, they were 1% high and 2% for 50 bond lengths, and 1% high and 13% for 53 coordination numbers. No formation energy or thermal conductivity was compared.", "properties": {"density": {"bar": "met", "least_change_taken_as_resolved": "12%"}, "Young's modulus": {"bar": "missed, with an error in a change of 21% (23% among films), against a bar of 11% and 64% for predicting no change", "least_change_taken_as_resolved": "26%"}, "refractive index": {"bar": "missed, with an error in a change of 4.1% among films, against a bar of 3.5% and 19% for predicting no change", "least_change_taken_as_resolved": "7%"}, "dielectric constant κ": {"bar": "missed, with an error in a change of 37% (45% among films), against a bar of 15% and 90% for predicting no change", "least_change_taken_as_resolved": "57%"}, "Tauc gap": {"bar": "missed, with an error in a change of 23%, against a bar of 9% and 39% for predicting no change", "least_change_taken_as_resolved": "26%"}, "mean bond length": {"bar": "missed, with an error in a change of 2.7% among films, against a bar of 2% and 22% for predicting no change", "least_change_taken_as_resolved": "4%"}, "mean coordination number": {"bar": "missed, with an error in a change of 13% (15% among films), against a bar of 10% and 69% for predicting no change", "least_change_taken_as_resolved": "17%"}}}, "atoms_in_the_cell": {"Ba": 8, "Nb": 8, "O": 66, "Ti": 19}, "density_g_per_cm3": 4.319, "youngs_modulus_gpa": 70.471, "mean_coordination": 5.971, "mean_bond_length_angstrom": 2.191, "formation_energy_ev_per_atom": -3.258, "bulk_modulus_gpa": 64.337, "shear_modulus_gpa": 26.746, "failures": [], "structure_from_the_learned_potential": {"cubic_cell_side_angstrom": 11.363, "positions_angstrom": {"Ba": [[8.015, 1.178, 10.256], [9.231, 4.7, 1.593], [2.665, 2.976, 10.83], [8.274, 0.181, 6.535], [2.47, 9.416, 2.457], [0.861, 6.148, 4.934], [3.364, 6.932, 9.091], [7.651, 9.712, 2.789]], "Nb": [[10.115, 8.457, 11.101], [0.004, 2.048, 7.617], [6.266, 9.259, 8.472], [10.096, 3.126, 4.73], [0.343, 10.987, 10.434], [3.548, 5.802, 1.926], [11.313, 10.176, 4.933], [5.066, 0.299, 0.836]], "O": [[2.97, 5.887, 0.096], [4.584, 7.244, 2.606], [7.222, 4.574, 3.374], [0.441, 4.401, 0.598], [8.713, 2.436, 3.662], [8.757, 9.179, 0.542], [6.828, 0.0, 0.844], [1.811, 6.57, 2.233], [7.718, 10.019, 9.191], [11.18, 9.658, 6.92], [7.32, 3.231, 0.275], [0.854, 6.285, 9.901], [10.142, 4.809, 4.061], [7.338, 4.299, 8.655], [2.966, 4.179, 5.399], [3.918, 10.099, 0.414], [10.536, 9.598, 9.446], [10.679, 6.926, 0.732], [2.861, 3.954, 2.031], [9.54, 2.243, 8.281], [2.703, 8.775, 7.037], [10.527, 0.843, 10.943], [8.497, 8.526, 6.806], [0.581, 8.638, 4.243], [8.303, 3.001, 5.981], [2.017, 0.392, 10.902], [7.561, 7.127, 2.472], [8.351, 5.761, 6.899], [6.287, 6.552, 4.985], [0.933, 3.475, 8.638], [4.518, 2.113, 1.29], [3.964, 9.892, 4.708], [1.589, 11.148, 5.929], [1.725, 5.493, 7.402], [10.621, 3.96, 6.625], [3.051, 1.611, 3.752], [4.396, 1.118, 5.982], [7.626, 5.882, 10.88], [5.032, 4.271, 9.855], [1.881, 9.602, 9.436], [9.33, 7.511, 9.476], [0.74, 0.014, 3.63], [9.538, 10.288, 4.566], [5.475, 5.275, 1.25], [6.579, 11.068, 4.743], [9.773, 4.94, 8.983], [5.929, 3.964, 5.942], [4.295, 5.114, 7.378], [1.617, 2.332, 6.455], [0.215, 9.589, 0.427], [5.658, 8.391, 6.675], [5.68, 2.146, 3.787], [4.596, 4.753, 3.572], [0.446, 2.707, 3.977], [3.568, 6.87, 5.209], [10.952, 6.968, 7.442], [5.809, 10.824, 7.556], [6.78, 7.169, 8.432], [10.678, 1.345, 5.934], [3.79, 2.75, 8.136], [4.748, 9.167, 9.522], [0.504, 0.448, 8.488], [4.7, 0.644, 10.251], [6.229, 2.038, 8.053], [3.176, 11.316, 8.201], [4.75, 11.078, 2.62]], "Ti": [[4.529, 5.213, 5.445], [2.579, 3.841, 7.151], [4.976, 0.217, 4.43], [8.163, 6.061, 9.205], [1.49, 1.385, 4.677], [6.26, 6.213, 3.051], [6.308, 4.544, 11.164], [0.18, 5.438, 8.485], [4.068, 2.889, 2.918], [0.967, 5.993, 0.474], [7.011, 3.217, 4.464], [7.269, 7.111, 6.507], [1.756, 10.279, 7.557], [3.389, 10.579, 10.067], [4.037, 8.511, 5.813], [4.676, 1.001, 7.689], [10.063, 8.45, 7.863], [8.893, 3.893, 7.503], [5.557, 3.763, 8.078]]}}, "structure_relaxed_by_dft": {"cubic_cell_side_angstrom": 11.355, "positions_angstrom": {"Ba": [[7.973, 1.186, 10.204], [9.235, 4.693, 1.58], [2.658, 2.978, 10.831], [8.247, 0.189, 6.544], [2.469, 9.416, 2.464], [0.869, 6.143, 4.926], [3.347, 6.941, 9.055], [7.676, 9.775, 2.761]], "Nb": [[10.098, 8.428, 11.088], [11.348, 2.045, 7.628], [6.26, 9.245, 8.46], [10.093, 3.107, 4.72], [0.326, 10.977, 10.443], [3.562, 5.805, 1.929], [11.308, 10.168, 4.943], [5.06, 0.324, 0.836]], "O": [[2.975, 5.882, 0.09], [4.585, 7.251, 2.627], [7.223, 4.579, 3.362], [0.468, 4.406, 0.608], [8.711, 2.413, 3.649], [8.713, 9.145, 0.498], [6.824, 0.032, 0.814], [1.823, 6.586, 2.22], [7.752, 10.033, 9.084], [11.194, 9.639, 6.92], [7.31, 3.228, 0.292], [0.852, 6.285, 9.878], [10.126, 4.796, 4.065], [7.327, 4.289, 8.653], [3.01, 4.147, 5.382], [3.914, 10.114, 0.424], [10.557, 9.566, 9.437], [10.663, 6.899, 0.73], [2.859, 3.97, 2.06], [9.515, 2.239, 8.261], [2.701, 8.777, 7.033], [10.47, 0.819, 10.939], [8.517, 8.499, 6.767], [0.598, 8.627, 4.258], [8.303, 2.99, 5.964], [2.007, 0.391, 10.893], [7.575, 7.159, 2.514], [8.334, 5.738, 6.883], [6.258, 6.527, 4.998], [0.895, 3.464, 8.668], [4.498, 2.126, 1.305], [3.926, 9.893, 4.712], [1.583, 11.157, 5.945], [1.73, 5.459, 7.389], [10.609, 3.949, 6.624], [3.056, 1.585, 3.741], [4.365, 1.131, 5.973], [7.618, 5.873, 10.873], [5.025, 4.252, 9.857], [1.888, 9.588, 9.44], [9.317, 7.499, 9.453], [0.758, 0.003, 3.638], [9.532, 10.285, 4.584], [5.48, 5.299, 1.249], [6.552, 11.048, 4.759], [9.757, 4.931, 8.97], [5.939, 3.951, 5.931], [4.315, 5.12, 7.373], [1.592, 2.353, 6.452], [0.198, 9.57, 0.436], [5.662, 8.391, 6.671], [5.672, 2.15, 3.793], [4.604, 4.776, 3.573], [0.458, 2.704, 3.972], [3.555, 6.864, 5.234], [10.953, 6.947, 7.433], [5.762, 10.807, 7.55], [6.787, 7.165, 8.418], [10.677, 1.336, 5.929], [3.787, 2.751, 8.134], [4.75, 9.158, 9.529], [0.495, 0.442, 8.489], [4.688, 0.666, 10.25], [6.227, 2.028, 8.03], [3.161, 11.315, 8.21], [4.778, 11.063, 2.621]], "Ti": [[4.562, 5.222, 5.448], [2.588, 3.825, 7.123], [4.95, 0.209, 4.426], [8.16, 6.045, 9.197], [1.495, 1.381, 4.683], [6.266, 6.229, 3.057], [6.303, 4.544, 11.158], [0.182, 5.415, 8.473], [4.061, 2.894, 2.939], [0.981, 6.002, 0.467], [7.017, 3.213, 4.451], [7.274, 7.114, 6.495], [1.739, 10.271, 7.566], [3.387, 10.57, 10.067], [4.03, 8.509, 5.814], [4.662, 0.995, 7.678], [10.069, 8.439, 7.86], [8.879, 3.891, 7.482], [5.552, 3.755, 8.08]]}}, "run_times": ["melt and quench on the learned potential PET-MAD-S 1.6 (with VASP's single points, to correct its pressure), 6 runs (99 to 103 atoms): 7,675 to 8,806 s each on 4 vCPUs (AMD EPYC).", "r²SCAN+rVV10 relaxation in VASP, 6 runs (99 to 103 atoms): 1,124 to 5,695 s each on 16 vCPUs (AMD EPYC, Intel Xeon).", "r²SCAN response to a field in VASP, 4 runs (101 to 103 atoms): 1,573 to 2,948 s each on 16 vCPUs (AMD EPYC, Intel Xeon).", "r²SCAN+rVV10 force constants in VASP, 4 runs (101 to 103 atoms): 1,038 to 1,756 s each on 16 vCPUs (AMD EPYC, Intel Xeon).", "r²SCAN+rVV10 elastic constants in VASP, 6 runs (99 to 103 atoms): 1,138 to 4,080 s each on 16 vCPUs (AMD EPYC, Intel Xeon).", "HSE06 levels in VASP, 4 runs (101 to 103 atoms): 386 to 658 s each on 16 vCPUs (AMD EPYC, Intel Xeon).", "r²SCAN optical spectrum in VASP, 4 runs (101 to 103 atoms): 918 to 1,834 s each on 16 vCPUs (AMD EPYC, Intel Xeon)."]}